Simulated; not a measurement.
{"formula": "CaYCuAu", "space_group": "Amm2", "property": "optical response and colour of a metal", "method": {"name": "r²SCAN", "program": "dft", "known_error": "In our tests on 21 metals, its reflectance near 633 nm missed the measured one by 4 percentage points in the median, but by 19 to 28 in copper, TiN and AuAl₂, and in an earlier test by 38 in VN."}, "notes": ["The spectrum is that of independent particles, without local fields or spin–orbit coupling. The free electrons' damping isn't calculated, but taken as 0.1 eV. The transitions between bands are smeared by 0.1 eV, and their lifetimes, which would smooth peaks and dips, are left out.", "A reflectance is a flat surface's at normal incidence, and the colour is that of its mirror reflection in daylight. They and ε are means over polarisations. The film is free-standing and has that mean ε, and the sunlight is AM1.5G. The sphere is far smaller than the wavelength, and a value for a range is a mean over photon energy.", "r²SCAN puts the filled d bands of Cu and Au too high, so any transitions from them begin too low, in a true metal by some tenths of an eV.", "The lowest plasmon is taken as the first energy at which ε₁ rises through zero with an ε₂ under 2, or under 5 if that zero is sharp. The strongest peak of energy loss can lie far higher. Over 8 eV ε₁ often grazes zero, so the plasmon can be many eV wide, and another zero could have counted. Its energy hasn't been tested against measurement."], "structure": {"cell": {"a": 4.456, "b": 3.909, "c": 10.737}, "sites": [["Ca", "2a", 0, 0, 0], ["Y", "2b", 0.5, 0, 0.2811], ["Cu", "2a", 0, 0, 0.7192], ["Au", "2b", 0.5, 0, 0.5699]], "relaxed_in": "r²SCAN", "starting_structure": "a calculated one from the Alexandria database"}, "values": {"unscreened_plasma_energy_of_free_electrons_eV": 3.77, "least_unscreened_plasma_energy_over_polarisations_eV": 3.13, "polarisation_of_plasmon_and_onset": "along a", "lowest_plasmon_eV": 11.37, "interband_onset_eV": null, "reflectance_percent": {"450 nm": 46, "550 nm": 59, "633 nm": 68, "650 nm": 68}, "permittivity_at_633_nm": {"ε1": -9.6, "ε2": 10}, "interband_ε2": {"0.5 eV": 79, "0.75 eV": 63, "1 eV": 39, "1.25 eV": 29, "1.5 eV": 19, "2 eV": 9.5, "3 eV": 6.9, "5 eV": 3.9}, "plasmonic_quality_−ε1/ε2_at_633_nm": 0.92, "colour_CIELAB": {"L*": 81, "a*": 1, "b*": 13, "C*": 13}, "sunlight_absorbed_by_an_opaque_piece_percent": 34, "daylight_through_a_10_nm_film_percent": 44, "width_of_hyperbolic_range_eV": 0.0, "absorption_of_a_small_sphere_in_water_um2_per_um3": {"400 to 700 nm": 33, "700 to 1350 nm": 4.7}, "mean_interband_ε2_from_800_to_2500_nm": 44}, "ground_state": {"method": "r²SCAN", "program": "dft", "energy_above_hull_meV_per_atom": 58, "magnetic_order": "none"}, "notes_on_the_results": {"notes": ["The free electrons' plasma energy is 3.77 eV (4.2 along a, 3.9 along b and 3.1 along c). The plasmon is given for light polarised along a, where the crystal conducts best. That polarisation's ε₁ first rises through zero at 2.84 eV, but with an ε₂ of 6.2 that is too damped to count as a plasmon. The lowest zero that is sharp, or has little loss, is the plasmon at 11.37 eV.", "Up to 8 eV, the mean ε₂ of the transitions between bands has a local peak of 5.3 at 5.5 eV. For light polarised along a, the ε₂ of the transitions between bands is already over 1 at 0.3 eV, the lowest energy that is looked at, so no onset is given. A clear window, in which it stays under 1 just above the plasmon, is looked for only where the plasmon lies under 5 eV.", "Between 0.5 and 5 eV, a small sphere of it in water absorbs with its most prominent peak at 4.52 eV, where its cross-section for each volume is 76 μm² per μm³ and ε is −1.8 + 4.4i for the polarisation that absorbs most. The sphere's plasmon needs ε₁ near −3.5 and a small ε₂.", "From 3.98 eV to 5.10 eV, ε₁ is negative for one polarisation and positive for another, and that is the widest of several such stretches. But to count as hyperbolic it has to be larger in size than ε₂ in both, and no such range is 0.05 eV wide. Within that stretch it comes nearest at 4.74 eV, where ε is −1.1 + 3.9i along a, 1.1 + 3.8i along b and −0.02 + 3.8i along c."]}, "run_times": {"this_property": ["r²SCAN single point with independent-particle optics (4 atoms, 672 k-points, 336-point k-mesh for the optics, 68 bands, k·p interpolation between the k-points): 50 s on 4 vCPUs (AMD EPYC)."]}}